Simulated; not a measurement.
{"formula": "Mg5(CO3)4(OH)2·4H2O", "space_group": "P2_1/c", "property": "relaxed structure and formation energy", "method": {"name": "r²SCAN+rVV10", "program": "dft", "known_error": "On molecular and organic crystals with hydrogen in our tests, none with a Hubbard U, it put 14 formation energies 0.1 eV per atom below their measured enthalpies, and made volumes 5% too small, on average. Its competing phases and elements may have used any of our builds. Put on one zero, their energies agreed within 0.13 meV per atom in nine of ten, but about one magnetic run in fifty ended in another state."}, "notes": ["The hull is built from a list of measured and predicted phases of these elements, in the same method. Most of those were relaxed by a learned potential and then loosely by DFT, which in a few left the potential's cell as it was.", "The formation energy leaves out zero-point energy, which matters with so much hydrogen.", "A label such as Mg1 counts that element's sites, in the structure's order.", "The formation energy is relative to hcp Mg, H₂ molecules, graphite and O₂ molecules.", "Our list of phases has no other structure of this formula, so none was compared.", "The gap in r²SCAN+rVV10 is typically 20 to 30% too narrow, by our tests."], "structure": {"cell": {"a": 9.973, "b": 8.947, "c": 8.282, "beta": 114.03}, "sites": [["Mg", "2a", 0, 0, 0], ["Mg", "4e", 0.3442, 0.062, 0.9919], ["Mg", "4e", 0.3453, 0.0683, 0.3621], ["H", "4e", 0.1352, 0.5888, 0.8779], ["H", "4e", 0.1518, 0.6435, 0.3141], ["H", "4e", 0.2321, 0.6289, 0.6263], ["H", "4e", 0.2406, 0.582, 0.0846], ["H", "4e", 0.3087, 0.7067, 0.366], ["C", "4e", 0.0817, 0.2248, 0.7642], ["C", "4e", 0.474, 0.171, 0.7359], ["O", "4e", 0.0054, 0.1815, 0.1477], ["O", "4e", 0.0188, 0.1102, 0.7937], ["O", "4e", 0.2222, 0.2416, 0.8528], ["O", "4e", 0.2244, 0.5216, 0.6211], ["O", "4e", 0.2382, 0.5725, 0.9663], ["O", "4e", 0.2473, 0.6217, 0.3076], ["O", "4e", 0.4322, 0.193, 0.2172], ["O", "4e", 0.4913, 0.099, 0.8777], ["O", "4e", 0.5016, 0.1074, 0.6134]], "relaxed_in": "r²SCAN+rVV10", "before_relaxation": {"source": "a measured one from the Crystallography Open Database", "space_group": "P2_1/c", "cell": {"a": 10.105, "b": 8.954, "c": 8.378, "beta": 114.44}, "sites": [["Mg", "2a", 0, 0, 0], ["Mg", "4e", 0.3447, 0.0648, 0.9918], ["Mg", "4e", 0.345, 0.0686, 0.359], ["H", "4e", 0.145, 0.589, 0.885], ["H", "4e", 0.163, 0.633, 0.278], ["H", "4e", 0.23, 0.604, 0.616], ["H", "4e", 0.243, 0.585, 0.066], ["H", "4e", 0.289, 0.684, 0.356], ["C", "4e", 0.0822, 0.234, 0.7746], ["C", "4e", 0.4728, 0.1687, 0.7356], ["O", "4e", 0.0088, 0.1718, 0.1622], ["O", "4e", 0.0168, 0.1256, 0.8059], ["O", "4e", 0.2229, 0.2431, 0.8546], ["O", "4e", 0.2245, 0.5203, 0.6172], ["O", "4e", 0.2381, 0.5762, 0.9592], ["O", "4e", 0.2479, 0.6119, 0.3012], ["O", "4e", 0.4308, 0.1957, 0.2159], ["O", "4e", 0.4922, 0.0983, 0.8785], ["O", "4e", 0.4978, 0.1031, 0.614]]}}, "values": {"formation_energy_eV_per_atom": -1.815, "energy_above_hull_meV_per_atom": 11, "cohesive_energy_eV_per_atom": 4.91, "band_gap_eV": 5.15, "gap_is_direct": false, "least_direct_gap_eV": 5.16, "density_g_per_cm3": 2.3, "volume_Å3_per_atom": 9.12, "magnetic_order": "none", "dimensions_of_bonding": 3, "is_polar": false, "nearest_neighbours_Å": {"H–O": 0.96, "C–O": 1.27, "Mg–O": 2.02}, "neighbours": {"Mg1": "6 O (2 at 2.02, 2 at 2.05 and 2 at 2.06 Å) [MgO₆ octahedron, angles 83 to 97°]", "Mg2 and Mg3": "6 O at 2.03 to 2.18 Å [MgO₆ octahedron, angles 78 to 104°]", "H1": "1 O at 1.00 Å, facing 1 O at 1.62 Å (O–H···O 169°)", "H2 and H4": "1 O at 0.97 to 0.99 Å, facing 1 O at 1.75 to 1.86 Å (O–H···O 173 to 174°)", "H3": "1 O at 0.96 Å, facing 1 O at 2.66 Å (O–H···O 148°)", "H5": "1 O at 0.97 Å, facing 1 O at 2.36 Å (O–H···O 128°)", "C1 and C2": "3 O at 1.27 to 1.30 Å", "O1 and O2": "1 C at 1.27 to 1.28 Å and 1 Mg at 2.02 to 2.05 Å", "O3, O7, O8 and O9": "1 C at 1.28 to 1.30 Å and 2 Mg at 2.06 to 2.14 Å", "O4": "1 H at 0.96 Å and 3 Mg (1 at 2.03, 1 at 2.04 and 1 at 2.06 Å)", "O5 and O6": "2 H at 0.97 to 1.00 Å (104 to 109° apart) and 1 Mg at 2.06 to 2.18 Å"}, "shortest_distances_of_other_pairs_Å": {"Mg–Mg": 3.06}, "lowest_mixture_of_other_formulas": [{"formula": "MgCO3", "space_group": "R-3c", "share_of_atoms": 0.54, "formation_energy_eV_per_atom": -2.26, "structure_is_from": "the Materials Project"}, {"formula": "H2O", "space_group": "R-3", "share_of_atoms": 0.324, "formation_energy_eV_per_atom": -1.067, "structure_is_from": "the Materials Project"}, {"formula": "Mg(OH)2", "space_group": "P-3m1", "share_of_atoms": 0.135, "formation_energy_eV_per_atom": -1.908, "structure_is_from": "the Materials Project"}], "energy_above_that_mixture_meV_per_atom": 11}, "measured": ["Measured at an unlisted temperature: a = 10.105 Å, b = 8.954 Å, c = 8.378 Å and β = 114.44° (Akao and Iwai, Acta Crystallographica B, 1977; COD 9007620). The relaxed volume is 2.2% smaller. In the measured cell, the relaxed fractional coordinates put every atom but H within 0.18 Å of its measured place, and every H within 0.38 Å. A measured place of H is often rough, above all where it was found with X-rays, which hardly see H and put it too near the atom that it is bonded to.", "Measured: density 2.25 g/cm³ (hydromagnesite, specific gravity).", "Measured: density 2.25 g/cm³ (hydromagnesite, X-ray density).", "Measured: formation enthalpy -6514.9 kJ/mol for Mg5(CO3)4(OH)2(H2O)4 (hydromagnesite, 298.15 K).", "Measured: formation enthalpy -6514.9 kJ/mol for Mg5(CO3)4(OH)2(H2O)4, or -1.8249 eV/atom (hydromagnesite, 298.15 K).", "Measured: volume 9.33 Å³/atom (diffraction)."], "notes_on_the_results": {"notes": ["DFT reaches this structure both by itself and after a learned potential has taken the relaxation's first steps. No distortion of lower symmetry was looked for, except any that an order of spins or orbitals brings, so the crystal may be unstable against one.", "Through its 6 O, Mg1 shares corners with 4 Mg (Mg–O–Mg 118 to 122°) and 4 C. Through their 6 O, Mg2 and Mg3 each share edges with 2 Mg, and corners with 2 Mg (Mg–O–Mg 114 to 122°) and 4 C. Through its 3 O, C1 shares corners with 4 Mg. Through its 3 O, C2 shares corners with 6 Mg.", "The relaxed crystal is itself among the listed phases, one from the Materials Project, and the Materials Project or the COD lists a sample in its space group.", "No moments survive from a start with parallel spins.", "The band gap is indirect, from the zone-boundary point k = (0.5, 0, 0) to Γ. The least direct gap lies at Γ. Here k is in the reciprocal axes of the conventional cell."]}, "run_times": {"relaxation_and_ground_state": ["The learned potential PET-MAD, first guess at the structure, which DFT may not use (74 atoms): 26 s on 4 vCPUs (Intel Xeon).", "r²SCAN+rVV10 single point, 3 runs (74 atoms): from 10 s (16 k-points, spin-polarised) to 24 s (60 k-points) on 16 vCPUs, summing to 58 s.", "r²SCAN+rVV10 relaxation, 2 runs (74 atoms, 7 steps): 18 s (12 k-points) and 55 s (16 k-points) on 16 vCPUs.", "r²SCAN+rVV10 single point with band energies, 2 runs (74 atoms, 16 k-points): 16 s (bands at 50 k-points) and 20 s (bands at 20 k-points) on 16 vCPUs.", "Together these used 46 vCPU-minutes."]}}